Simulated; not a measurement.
{"material": "amorphous Al₀.₉Si₀.₁N₁.₀₃ on GaN", "family": "amorphous insulators on GaN and silicon carbide", "design": {"channel": "GaN", "host": "Al", "guest": "Si", "share": 0.1, "nitrogen": 1}, "what": "one cell of amorphous Al₀.₉Si₀.₁N₁.₀₃", "formula": "Al59N67Si6", "method": "Quenched from the melt with the learned potential PET-MAD, which also gave the vibrations, and relaxed with its cell in r²SCAN (our DFT code). The gap with vibrations is from one snapshot, so its difference from the gap at rest is noisy. A gap is at Γ. It passes over one filled level for every 20 anions, and up to as many empty ones that are spread over fewer than ten atoms. Our DFT code is version 0.2.0, and VASP is version 6.6.1, in our patched build r10. PET-MAD gives forces in two ways, as the gradient of its energy and by a quicker direct prediction, which needn't agree with it. This cell was quenched with the gradient, and the glasses in the method's own check against measurements with the direct forces. The optical permittivity is from r²SCAN in VASP.", "check_against_measurements": {"summary": "Barriers for holes were compared with 18 photoemission values from three groups, mostly of simple oxides on GaN. A change of insulator within one group's values was 0.63 eV off, against 1.03 eV for predicting no change, but among the metal oxides alone it was hardly better than predicting no change. Barriers for electrons failed the same check (1.6 eV off, no better than no change), and oxynitrides, the interface's own dipole and the other properties are unchecked.", "properties": {"barrier for holes": {"bar": "missed, with an error in a change of 0.63 eV, where 0.5 was allowed and predicting no change gives 1.03", "least_change_taken_as_resolved": "0.65 eV"}}, "failed": {"barrier for electrons": "an error in a change of 1.63 eV, against a bar of 0.50 and 1.60 for predicting no change"}}, "known_limit": "Against 12 measured cases on GaN and SiC, ten of this method's conduction edges were within about 0.8 eV, as often high as low. MgO's was about 3 eV too low, and that of an oxide of Al and Ti 1.5 eV too high. So a change in the barrier for electrons between insulators was no better than predicting none.", "caveats": ["By our own rule, a cell is partly crystallised if its cations' strongest Bragg peak is over half a perfect crystal's. Glassy ones have 0.15 to 0.4 of it, and some lie between.", "The hybrid's gaps of these glasses can miss those of real films by about 2 eV either way. Silica's is 9.9 eV against a measured 8.9 (Afanas'ev and Stesmans, 2000), and MgO's barriers on GaN are 2.3 eV for holes and 0.1 for electrons, against a measured 1.2 and 2.8 (Supardan and colleagues, 2019)."], "quench_ps": 13.8, "partly_crystallised": false, "density_g_cm3": 3.074, "optical_permittivity_zz": 4.41, "gap_ev": {"r2scan": 2.985, "hse06": 3.75, "dielectric_dependent_pbe0": 4.297, "dielectric_dependent_pbe0_with_vibrations": 4.172}, "cations": {"Al": {"anions_around": 4.068, "median_bond_angstrom": 1.901}, "Si": {"anions_around": 4.0, "median_bond_angstrom": 1.724}}, "largest_force_left_ev_angstrom": 0.024, "structure_from_learned_potential": {"lattice_angstrom": [[11.352, 0.0, 0.0], [0.0, 11.352, 0.0], [0.0, 0.0, 11.352]], "sites_fractional": [["Si", 0.3487, 0.6897, 0.749], ["N", 0.3429, 0.4581, 0.3926], ["N", 0.79, 0.8287, 0.9644], ["Al", 0.4393, 0.0252, 0.567], ["Al", 0.4543, 0.5516, 0.4922], ["Al", 0.8806, 0.1664, 0.966], ["N", 0.3669, 0.8265, 0.8038], ["N", 0.1764, 0.59, 0.23], ["Al", 0.6236, 0.0073, 0.3936], ["N", 0.5964, 0.6461, 0.4632], ["Al", 0.4845, 0.5418, 0.9513], ["Al", 0.7978, 0.1975, 0.4577], ["N", 0.0103, 0.4388, 0.7399], ["Al", 0.7141, 0.9362, 0.5913], ["Al", 0.1921, 0.5218, 0.375], ["N", 0.6251, 0.707, 0.7305], ["Al", 0.7459, 0.8672, 0.1187], ["Al", 0.1514, 0.7332, 0.3334], ["N", 0.2925, 0.7319, 0.0349], ["Al", 0.7893, 0.7256, 0.7062], ["Al", 0.603, 0.6367, 0.137], ["Al", 0.3376, 0.0988, 0.9724], ["N", 0.846, 0.3871, 0.9343], ["Al", 0.2357, 0.16, 0.2035], ["N", 0.992, 0.7782, 0.3458], ["N", 0.9408, 0.6802, 0.6322], ["Al", 0.3752, 0.4427, 0.7187], ["N", 0.7161, 0.7314, 0.2152], ["N", 0.5497, 0.9095, 0.6045], ["N", 0.8651, 0.5477, 0.3848], ["N", 0.7483, 0.5145, 0.6362], ["N", 0.1496, 0.8813, 0.6603], ["N", 0.113, 0.4002, 0.4593], ["N", 0.7542, 0.0976, 0.8789], ["N", 0.5046, 0.3044, 0.245], ["Al", 0.7198, 0.5222, 0.475], ["N", 0.1575, 0.5062, 0.9655], ["Al", 0.5989, 0.5424, 0.7257], ["Al", 0.1465, 0.502, 0.8001], ["Al", 0.0636, 0.1479, 0.3878], ["Al", 0.743, 0.16, 0.7299], ["N", 0.2801, 0.8039, 0.2707], ["Al", 0.6183, 0.0537, 0.9598], ["Al", 0.7177, 0.3557, 0.6402], ["N", 0.9525, 0.6557, 0.1077], ["N", 0.9835, 0.0226, 0.779], ["N", 0.5255, 0.897, 0.3176], ["N", 0.0437, 0.7773, 0.8918], ["N", 0.9753, 0.4102, 0.1914], ["Al", 0.636, 0.7729, 0.3542], ["N", 0.3635, 0.0622, 0.2519], ["Al", 0.0611, 0.7662, 0.7253], ["Si", 0.0822, 0.1348, 0.806], ["N", 0.5481, 0.6924, 0.9935], ["Al", 0.5978, 0.2437, 0.3557], ["Al", 0.5384, 0.7439, 0.5936], ["N", 0.9488, 0.025, 0.0018], ["N", 0.2277, 0.4595, 0.6596], ["Al", 0.453, 0.2723, 0.0946], ["N", 0.8435, 0.2842, 0.7068], ["N", 0.5064, 0.1754, 0.9697], ["Al", 0.3647, 0.9164, 0.3432], ["N", 0.3802, 0.055, 0.7163], ["N", 0.3492, 0.2597, 0.5489], ["Al", 0.5161, 0.2851, 0.5714], ["N", 0.012, 0.2363, 0.8925], ["N", 0.4136, 0.4328, 0.0564], ["N", 0.4719, 0.6073, 0.2278], ["Al", 0.6465, 0.7757, 0.8902], ["Al", 0.3041, 0.2047, 0.7015], ["N", 0.1397, 0.6454, 0.4682], ["N", 0.0967, 0.8946, 0.113], ["Al", 0.527, 0.2892, 0.8484], ["Al", 0.9654, 0.4107, 0.3675], ["N", 0.2193, 0.2196, 0.3586], ["Al", 0.4896, 0.9864, 0.1717], ["N", 0.5174, 0.1298, 0.4637], ["Al", 0.4877, 0.933, 0.759], ["N", 0.069, 0.1215, 0.2146], ["Al", 0.2587, 0.9472, 0.7595], ["Si", 0.7463, 0.4994, 0.9319], ["Al", 0.8282, 0.605, 0.2094], ["Al", 0.9859, 0.7948, 0.1836], ["Al", 0.7599, 0.0916, 0.1895], ["N", 0.3596, 0.3156, 0.8212], ["N", 0.0125, 0.0099, 0.4722], ["N", 0.8781, 0.9479, 0.2132], ["N", 0.8249, 0.6116, 0.8498], ["Al", 0.2555, 0.8702, 0.1193], ["N", 0.6017, 0.2462, 0.7067], ["N", 0.5036, 0.4518, 0.6148], ["N", 0.7842, 0.0866, 0.5845], ["Al", 0.3255, 0.6634, 0.1833], ["Al", 0.9704, 0.6621, 0.468], ["N", 0.8348, 0.217, 0.119], ["Al", 0.4379, 0.4514, 0.2335], ["Al", 0.068, 0.9391, 0.9319], ["Si", 0.0016, 0.0096, 0.1378], ["N", 0.5677, 0.917, 0.8906], ["Al", 0.8335, 0.3811, 0.0946], ["Al", 0.2824, 0.3736, 0.9763], ["N", 0.3802, 0.6756, 0.5949], ["Al", 0.1791, 0.6794, 0.9348], ["N", 0.7121, 0.1295, 0.3337], ["N", 0.141, 0.2038, 0.6828], ["N", 0.2861, 0.2286, 0.0663], ["N", 0.6467, 0.0019, 0.1158], ["N", 0.9337, 0.2497, 0.3804], ["N", 0.3799, 0.9535, 0.0487], ["N", 0.1913, 0.6608, 0.7594], ["N", 0.7318, 0.5162, 0.0944], ["Al", 0.9634, 0.2469, 0.2129], ["Al", 0.927, 0.0052, 0.6307], ["Al", 0.1593, 0.9583, 0.528], ["N", 0.3071, 0.9916, 0.4753], ["Al", 0.223, 0.6124, 0.5978], ["N", 0.7416, 0.8852, 0.4358], ["N", 0.8166, 0.8841, 0.7048], ["Al", 0.1043, 0.357, 0.6262], ["Si", 0.9284, 0.3346, 0.818], ["Si", 0.2623, 0.3343, 0.4494], ["N", 0.6805, 0.3353, 0.4737], ["N", 0.4075, 0.5717, 0.8146], ["N", 0.611, 0.4576, 0.8723], ["Al", 0.0714, 0.5284, 0.1164], ["Al", 0.358, 0.1374, 0.4001], ["N", 0.195, 0.0429, 0.8817], ["Al", 0.8974, 0.9113, 0.3783], ["Al", 0.9052, 0.7115, 0.9555], ["Al", 0.8441, 0.9588, 0.8608], ["Al", 0.4284, 0.8174, 0.9635], ["Al", 0.8925, 0.5407, 0.7076]]}, "structure_after_r2scan": {"lattice_angstrom": [[11.192, -0.134, 0.075], [-0.134, 11.505, 0.109], [0.075, 0.109, 11.325]], "sites_fractional": [["Si", 0.3476, 0.6912, 0.7491], ["N", 0.3443, 0.4582, 0.3931], ["N", 0.7906, 0.8284, 0.9637], ["Al", 0.4392, 0.0229, 0.5654], ["Al", 0.4536, 0.5535, 0.4924], ["Al", 0.8801, 0.1637, 0.967], ["N", 0.3636, 0.8265, 0.8035], ["N", 0.1749, 0.5892, 0.2339], ["Al", 0.6208, 0.0052, 0.3938], ["N", 0.5987, 0.6466, 0.4631], ["Al", 0.4827, 0.5426, 0.9503], ["Al", 0.796, 0.1941, 0.4567], ["N", 0.0095, 0.4423, 0.7409], ["Al", 0.7146, 0.9357, 0.5919], ["Al", 0.1927, 0.5203, 0.3787], ["N", 0.6289, 0.7052, 0.7283], ["Al", 0.7459, 0.8677, 0.1174], ["Al", 0.1502, 0.7281, 0.3325], ["N", 0.2908, 0.7325, 0.0361], ["Al", 0.794, 0.7297, 0.7076], ["Al", 0.6022, 0.638, 0.1354], ["Al", 0.3381, 0.0986, 0.9743], ["N", 0.8427, 0.3884, 0.9325], ["Al", 0.2364, 0.1583, 0.2047], ["N", 0.992, 0.7784, 0.3482], ["N", 0.9401, 0.6829, 0.6326], ["Al", 0.3747, 0.4453, 0.7209], ["N", 0.7169, 0.7305, 0.2142], ["N", 0.5482, 0.9079, 0.6047], ["N", 0.8656, 0.5453, 0.3832], ["N", 0.751, 0.5098, 0.6363], ["N", 0.1486, 0.8837, 0.6614], ["N", 0.1129, 0.3969, 0.4602], ["N", 0.7545, 0.0973, 0.8776], ["N", 0.5035, 0.3058, 0.2462], ["Al", 0.7193, 0.5228, 0.4756], ["N", 0.1565, 0.5071, 0.9673], ["Al", 0.6038, 0.5412, 0.723], ["Al", 0.1473, 0.5033, 0.8019], ["Al", 0.0621, 0.1471, 0.3872], ["Al", 0.7436, 0.1598, 0.7285], ["N", 0.2795, 0.8034, 0.2704], ["Al", 0.6161, 0.0533, 0.9582], ["Al", 0.7266, 0.3533, 0.6382], ["N", 0.9543, 0.6576, 0.1094], ["N", 0.9842, 0.0256, 0.7801], ["N", 0.5249, 0.8953, 0.3156], ["N", 0.0463, 0.7805, 0.8925], ["N", 0.974, 0.4085, 0.1908], ["Al", 0.6356, 0.7738, 0.3528], ["N", 0.3646, 0.0627, 0.2514], ["Al", 0.062, 0.7661, 0.7261], ["Si", 0.0823, 0.1378, 0.8072], ["N", 0.5467, 0.6921, 0.9918], ["Al", 0.5965, 0.2396, 0.3544], ["Al", 0.541, 0.7441, 0.5933], ["N", 0.9468, 0.0249, 0.0032], ["N", 0.2278, 0.4617, 0.6604], ["Al", 0.4528, 0.2723, 0.0956], ["N", 0.8511, 0.2814, 0.7033], ["N", 0.5075, 0.1761, 0.971], ["Al", 0.3627, 0.917, 0.3427], ["N", 0.3824, 0.0554, 0.7145], ["N", 0.3539, 0.2597, 0.545], ["Al", 0.52, 0.2932, 0.5713], ["N", 0.012, 0.2381, 0.8934], ["N", 0.4131, 0.4313, 0.0573], ["N", 0.47, 0.6056, 0.2273], ["Al", 0.6464, 0.7769, 0.8881], ["Al", 0.3078, 0.2046, 0.7003], ["N", 0.1389, 0.6416, 0.4694], ["N", 0.0955, 0.8972, 0.1121], ["Al", 0.5291, 0.2918, 0.8489], ["Al", 0.9648, 0.4081, 0.366], ["N", 0.22, 0.2188, 0.359], ["Al", 0.4891, 0.9865, 0.1706], ["N", 0.5175, 0.1254, 0.461], ["Al", 0.4869, 0.9332, 0.758], ["N", 0.0674, 0.1211, 0.2155], ["Al", 0.2572, 0.9495, 0.7602], ["Si", 0.7458, 0.5005, 0.9325], ["Al", 0.8267, 0.6032, 0.2096], ["Al", 0.9822, 0.7964, 0.1855], ["Al", 0.7602, 0.0891, 0.1886], ["N", 0.3607, 0.3155, 0.8206], ["N", 0.0112, 0.009, 0.4729], ["N", 0.877, 0.9459, 0.2152], ["N", 0.8264, 0.6137, 0.8507], ["Al", 0.2543, 0.868, 0.1189], ["N", 0.6048, 0.2507, 0.7074], ["N", 0.5031, 0.4555, 0.6152], ["N", 0.784, 0.086, 0.5854], ["Al", 0.3249, 0.6639, 0.1841], ["Al", 0.9688, 0.6602, 0.4688], ["N", 0.8345, 0.2167, 0.1172], ["Al", 0.4366, 0.4506, 0.2327], ["Al", 0.0673, 0.9405, 0.9336], ["Si", 0.0015, 0.0101, 0.1383], ["N", 0.5679, 0.9161, 0.8889], ["Al", 0.8334, 0.3796, 0.0933], ["Al", 0.2819, 0.3703, 0.9765], ["N", 0.381, 0.6771, 0.5948], ["Al", 0.1779, 0.6796, 0.9351], ["N", 0.7117, 0.1282, 0.3318], ["N", 0.1432, 0.208, 0.6842], ["N", 0.2855, 0.2266, 0.0657], ["N", 0.6479, 0.9998, 0.1133], ["N", 0.934, 0.2481, 0.3789], ["N", 0.3805, 0.9528, 0.0477], ["N", 0.1885, 0.6609, 0.7585], ["N", 0.7317, 0.5154, 0.0943], ["Al", 0.9633, 0.2463, 0.2118], ["Al", 0.9284, 0.0075, 0.6321], ["Al", 0.157, 0.955, 0.526], ["N", 0.306, 0.99, 0.4743], ["Al", 0.2223, 0.6125, 0.5991], ["N", 0.7393, 0.8854, 0.4368], ["N", 0.8184, 0.886, 0.7051], ["Al", 0.1032, 0.358, 0.6284], ["Si", 0.9282, 0.3351, 0.8187], ["Si", 0.2633, 0.3324, 0.4483], ["N", 0.6786, 0.333, 0.4738], ["N", 0.4026, 0.5732, 0.8158], ["N", 0.609, 0.4595, 0.8723], ["Al", 0.0714, 0.5299, 0.1184], ["Al", 0.3589, 0.1367, 0.3999], ["N", 0.196, 0.046, 0.882], ["Al", 0.8978, 0.9095, 0.3803], ["Al", 0.9051, 0.713, 0.9571], ["Al", 0.8435, 0.9604, 0.8608], ["Al", 0.4277, 0.8186, 0.9629], ["Al", 0.8928, 0.5439, 0.7108]]}, "run_times": ["r²SCAN and HSE06 on the channel's crystal in our DFT code (4 atoms): 11 s on 16 vCPUs (Intel Xeon).", "melt and quench of the insulator on the channel with PET-MAD, 10 runs (349 atoms): 967 to 4,512 s each on 16 vCPUs (AMD EPYC, Intel Xeon).", "r²SCAN relaxation of the stack in our DFT code, 10 runs (439 atoms): 383 to 1,269 s each on 16 vCPUs (AMD EPYC, Intel Xeon).", "melt, quench and vibrations of the glass with PET-MAD, on its energy's gradient, 6 runs (132 atoms): 6,051 to 6,151 s each on 4 vCPUs (AMD EPYC).", "r²SCAN relaxation of the glass in our DFT code, 6 runs (132 atoms): 72 to 266 s each on 16 vCPUs (AMD EPYC, Intel Xeon).", "levels of the glass in our DFT code, once with HSE06 and twice with dielectric-dependent PBE0, 6 runs (132 atoms): 98 to 280 s each on 16 vCPUs (AMD EPYC, Intel Xeon)."]}